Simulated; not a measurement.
{"formula": "Mo2Co3Ir3", "space_group": "P-6m2", "property": "plasma frequency and Fermi velocity", "method": {"name": "r²SCAN", "program": "The DFT code and BoltzTraP2 26.3.1", "known_error": "In our tests on 28 metals, its plasma frequencies missed the measured ones by 13% in the median and were mostly too high, most of all in the magnets Fe and FeSn, at 1.7 and 2.6 times the measured."}, "notes": ["BoltzTraP2 interpolated the bands from 396 irreducible k-points. The sums over the Fermi surface are at 300 K, without spin–orbit coupling. The plasma frequency is Drude's, unscreened. All electrons are taken to have one mean free path λ, which isn't calculated. Correlations that make electrons heavier are left out.", "These are the figures of the magnetic order that is given, and can change much with that order.", "The remaining notes are on the crystal's structure and ground state.", "r²SCAN puts the magnetic metals Cr, Fe and Co too low in energy beside many of their compounds, so one that has been made can seem unstable, most of all where that element is among its competing phases.", "r²SCAN can give a metal moments that are too large, or that the real one lacks, and can choose the wrong order."], "values": {"plasma_frequency_eV": 3.58, "rms_fermi_velocity_1e5_m_per_s": 3.9, "resistivity_times_mean_free_path_1e-16_ohm_m2": 16.9, "lowest_plasma_frequency_eV": 3.45, "highest_plasma_frequency_eV": 3.64, "resistivity_times_mean_free_path_along_best_axis_1e-16_ohm_m2": 16.9, "resistivity_times_mean_free_path_along_worst_axis_1e-16_ohm_m2": 16.9, "spin_polarisation_of_current_percent": 0}, "structure": {"cell": {"a": 5.366, "c": 4.252}, "sites": [["Mo", "1a", 0, 0, 0], ["Mo", "1d", "1/3", "2/3", 0.5], ["Co", "3j", 0.499, 0.501, 0], ["Ir", "3k", 0.8305, 0.1695, 0.5]], "relaxed_in": "r²SCAN", "starting_structure": "a calculated one from the Open Quantum Materials Database"}, "ground_state": {"method": "r²SCAN", "program": "dft", "energy_above_hull_meV_per_atom": 73, "magnetic_order": "ferromagnetic"}, "notes_on_the_results": {"notes": ["The plasma frequency is 3.64 eV in the ab plane and 3.45 along c, with a root mean square of 3.58.", "The mean plasma frequency is 2.53 eV for the majority spin and 2.52 eV for the minority spin, which add in squares. In these sums the two spins have 0.22 and 0.20 states per eV and atom, with root-mean-square velocities of 3.82 and 3.99 × 10⁵ m/s. With one relaxation time, the current's spin polarisation is 0%."]}, "run_times": {"this_property": ["r²SCAN single point with band energies, 5 runs (8 atoms, 1,200 k-points, spin-polarised): from 31 s (bands at 72 k-points) to 92 s (bands at 320 k-points) on 16 vCPUs (Intel Xeon), summing to 4.0 min.", "BoltzTraP2, band interpolation and Boltzmann transport, 3 runs (8 atoms, 15 bands): from 10 s (171 irreducible k-points) to 17 s (396 irreducible k-points) on 4 vCPUs (AMD EPYC), summing to 39 s.", "Together these used 66 vCPU-minutes."]}}